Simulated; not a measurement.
{"formula": "Pu7SiCl12", "space_group": "R-3", "property": "magnetic ground state among collinear orders", "method": {"name": "r²SCAN+U (U = 1 eV on Pu)", "program": "dft", "known_error": "Our tests don't give its error for the magnetic order of a compound of Np or Pu, and it can choose the wrong order, or give one to a crystal that really has none."}, "notes": ["The moments are spins alone, and a site's is that within a sphere whose radius is about 0.4 of its atom's shortest bond.", "A label such as Pu1 counts that element's sites, in the structure's order.", "The values with spin–orbit coupling rest on a further run, with no atom moved and the spins started along c. All the others leave it out. A small change in an actinide's spin doesn't show that the coupling matters little.", "The polarisation is averaged over about 0.1 eV.", "The moments on plutonium are the spins alone, without the orbital moment, which opposes the spin and is usually as large or larger. The real moments on plutonium, and their order, may be quite different, and in many such metals they vanish. With five 5f electrons plutonium's real moment is about 1 μB at most, and with six it is zero, so a larger spin here doesn't mean a larger real moment."], "caution": "Some of these results are doubtful; see the notes after them.", "structure": {"cell": {"a": 14.78, "c": 10.304}, "sites": [["Pu", "3a", 0, 0, 0], ["Pu", "18f", 0.0357, 0.1736, 0.3417], ["Si", "3b", 0, 0, 0.5], ["Cl", "18f", 0.0257, 0.5771, 0.1575], ["Cl", "18f", 0.0357, 0.1662, 0.8268]], "relaxed_in": "r²SCAN+U (U = 1 eV on Pu)", "starting_structure": "a calculated one from the Alexandria database"}, "values": {"magnetic_order": "ferromagnetic", "kind_of_order_is_decided_in_this_method": true, "net_moment_μB_per_formula_unit": 40.0, "magnetisation_T": 0.72, "site_moments_μB": {"Pu1": 5.4, "Pu2": 5.15, "Si": -0.18}, "spin_polarisation_at_fermi_level_percent": 100, "whole_band_gap_of_the_insulating_spin_eV": 2.17, "with_spin_orbit": {"sizes_of_spin_moments_μB": {"Pu": {"from": 4.95, "to": 5.21}, "Si": 0.17}, "net_spin_moment_μB_per_formula_unit": 39.03}, "without_it_on_the_same_k_points": {"sizes_of_spin_moments_μB": {"Pu": {"from": 5.16, "to": 5.29}, "Si": 0.18}, "net_spin_moment_μB_per_formula_unit": 40.0}, "list_of_orders": [{"order": "parallel spins", "energy_meV_per_magnetic_atom": 0}, {"order": "spins opposed in none of the Pu2–Pu2 pairs at 4.02 Å, none of the Pu1–Pu2 pairs at 4.23 Å, 2/3 of the Pu2–Pu2 pairs at 4.36 Å and 2/3 at 5.75 Å", "energy_meV_per_magnetic_atom": 7.3}, {"order": "spins opposed in none of the Pu2–Pu2 pairs at 4.02 Å, all of the Pu1–Pu2 pairs at 4.23 Å, none of the Pu2–Pu2 pairs at 4.36 Å and none at 5.75 Å", "energy_meV_per_magnetic_atom": 15.8}, {"order": "spins opposed in all of the Pu2–Pu2 pairs at 4.02 Å, none of the Pu1–Pu2 pairs at 4.23 Å, none of the Pu2–Pu2 pairs at 4.36 Å and all at 5.75 Å", "energy_meV_per_magnetic_atom": 60}]}, "ground_state": {"method": "r²SCAN+U", "program": "dft", "energy_above_hull_meV_per_atom": 0}, "notes_on_the_results": {"notes": ["By their coarse meshes of k-points, the list's energies can be several meV off.", "The lowest calculated mixture of competing phases rests on the fitted energy of Pu, with which that metal's compounds can be off by 1 eV for each of its atoms. Alloys and other metal-rich compounds of Pu are left out in r²SCAN+U, and one of them might lower the mixture.", "The pairs that Cl bridges at over 140° are Pu–Cl–Pu at 5.75 Å (171°).", "This is the lowest state found from ten collinear starts. The list's distances and energies, per Pu, are from rougher runs with fewer k-points, on the structure relaxed from parallel spins. The list leaves out further states, from +22 up.", "The electrons with a U may settle in several states, and this is the lowest that a search found in this cell.", "It is a half-metal, with its gap in the minority spin.", "The crystal comes out as a metal with its U, which suits insulators: a U favours moments, and an order of charges or orbitals that would open a gap can be missed.", "Spin–orbit coupling takes the ground state's density of states at the Fermi level from 0.61 to 0.38 per eV per atom. So large a change may come from a sharp peak, and is then unreliable."]}}